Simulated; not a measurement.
{"formula": "Sc5HfRh6", "space_group": "Cmmm", "property": "plasma frequency and Fermi velocity", "method": {"name": "r²SCAN", "program": "The DFT code and BoltzTraP2 26.3.1", "known_error": "In our tests on 28 metals, its plasma frequencies missed the measured ones by 13% in the median and were mostly too high, most of all in the magnets Fe and FeSn, at 1.7 and 2.6 times the measured."}, "notes": ["BoltzTraP2 interpolated the bands from 3381 irreducible k-points. The sums over the Fermi surface are at 300 K, without spin–orbit coupling. The plasma frequency is Drude's, unscreened. All electrons are taken to have one mean free path λ, which isn't calculated. Correlations that make electrons heavier are left out."], "structure": {"cell": {"a": 4.549, "b": 13.646, "c": 6.456}, "sites": [["Sc", "2a", 0, 0, 0], ["Sc", "4i", 0, 0.3332, 0], ["Sc", "4j", 0, 0.3316, 0.5], ["Hf", "2d", 0, 0, 0.5], ["Rh", "4l", 0, 0.5, 0.2542], ["Rh", "8n", 0, 0.1648, 0.2509]], "relaxed_in": "r²SCAN", "starting_structure": "a calculated one from the Alexandria database"}, "values": {"plasma_frequency_eV": 4.65, "rms_fermi_velocity_1e5_m_per_s": 5.22, "resistivity_times_mean_free_path_1e-16_ohm_m2": 13.2, "lowest_plasma_frequency_eV": 4.52, "highest_plasma_frequency_eV": 4.77, "resistivity_times_mean_free_path_along_best_axis_1e-16_ohm_m2": 12.6, "resistivity_times_mean_free_path_along_worst_axis_1e-16_ohm_m2": 13.7}, "ground_state": {"method": "r²SCAN", "program": "dft", "energy_above_hull_meV_per_atom": 0, "magnetic_order": "none"}, "notes_on_the_results": {"notes": ["The plasma frequency is 4.77 eV along a, 4.65 along b and 4.52 along c, with a root mean square of 4.65. On their own k-mesh, these sums have 0.51 states per eV and atom at the Fermi level.", "The resistivity times λ is 12.6 × 10⁻¹⁶ Ω m² along a, 13.2 along b and 13.7 along c, with a harmonic mean of 13.2."]}, "run_times": {"this_property": ["r²SCAN single point with band energies, 13 runs (12 atoms, 216 k-points): from 10 s (bands at 80 k-points) to 34 s (bands at 845 k-points) on 16 vCPUs (AMD EPYC), summing to 5.2 min.", "BoltzTraP2, band interpolation and Boltzmann transport, 4 runs (12 atoms): from 4 s (8 bands, 80 irreducible k-points) to 16 s (9 bands, 1,222 irreducible k-points) on 4 vCPUs (AMD EPYC), summing to 32 s.", "BoltzTraP2, band interpolation and Boltzmann transport (12 atoms, 9 bands, 3,381 irreducible k-points): 47 s on 32 vCPUs (AMD EPYC).", "Together these used 1.9 vCPU-hours."]}}